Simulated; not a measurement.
{"formula": "K2Pb(OH)6", "space_group": "R-3", "property": "lattice thermal conductivity", "of": {"temperature_K": 300}, "method": {"name": "the phonons' Boltzmann equation with three-phonon, four-phonon and isotope scattering, and wave-like tunnelling between branches, on forces from r²SCAN", "program": "The DFT code, and phono3py 4.13, with our own scripts for the force constants, the four-phonon rates and the isotopes' scattering", "known_error": "In our test of r²SCAN near 300 K on 44 crystals that are bonded in three dimensions, it lay typically 13% above single crystals' measured values and 50% above polycrystals', and one in ten was off by a factor of 2. None of those was a metal or a magnet, or held hydrogen. Our first tests had four-phonon rates from the quartic constants alone. With this record's method, on r²SCAN's or r²SCAN+rVV10's forces from the DFT code, 68 crystals' conductivities near 300 K lay a median of 12% above their measured values, and missed them by a factor of 1.3 on average. Most of those have no molecular ion."}, "notes": ["The crystal is taken as perfectly ordered, and any mixing of its elements on one kind of site, as in a solid solution, would usually lower the conductivity, and greatly if their masses differ widely.", "The conductivity is a mean over directions, for the perfect lattice as it is at 0 K, whether or not that survives to this temperature.", "The force constants were fitted to the forces in 92 randomly displaced supercells, with Born charges found by perturbation theory with r²SCAN.", "The strongest bonds set the cubic forces' share, which says little of a loosely held atom.", "The carriers' medians are weighted by the heat that each mode carries, and that of the free path needn't be the product of the other two. These medians follow whichever modes still carry the heat, so more scattering can raise them.", "Branches are counted from the lowest at each wavevector.", "The phonons' mesh has 441 wavevectors, and a listed mode's share of the heat is that of all its equivalent wavevectors together. The modes nearest Γ also stand for the longer waves that the mesh misses, so their shares, and those of the lowest frequencies, depend on the mesh.", "Tunnelling between branches is in the conductivity, and is left out of the shares of the heat and of the medians.", "Hydrogen's zero-point motion is large, and its effect on the force constants is left out. In our test, r²SCAN gave LiH 1.5 times its measured conductivity, and NaH 3 times a pressed pellet's.", "Wavevectors q are in the reciprocal axes of the conventional cell.", "The vibrations are calculated without spin–orbit coupling, which can shift them with such heavy atoms.", "The remaining notes are on the crystal's structure and ground state.", "The gap in r²SCAN is typically 20 to 30% too narrow, by our tests."], "structure": {"cell": {"a": 6.641, "c": 12.839}, "sites": [["K", "6c", 0, 0, 0.2875], ["Pb", "3a", 0, 0, 0], ["O", "18f", 0.0293, 0.4472, 0.762], ["H", "18f", 0.0018, 0.449, 0.1953]], "relaxed_in": "r²SCAN", "starting_structure": "a calculated one from the Materials Project"}, "values": {"conductivity_W_per_m_K": 2.1, "conductivity_by_axis_W_per_m_K": {"a": 1.9, "b": 1.9, "c": 2.4}, "isotopically_pure_conductivity_W_per_m_K": 2.1, "conductivity_in_100_nm_grains_W_per_m_K": 1.7, "conductivity_by_axis_within_one_100_nm_grain_W_per_m_K": {"a": 1.6, "b": 1.6, "c": 2.0}, "frequency_below_which_heat_is_carried_in_100_nm_grains_cm-1": {"50%": 49, "90%": 206}, "percent_of_heat_by_the_lowest_three_branches_in_100_nm_grains": 77, "lattice_thermal_diffusivity_mm2_per_s": 0.9, "isochoric_heat_capacity_MJ_per_m3_K": 2.3, "heat_carriers": {"median_free_path_nm": 14, "median_speed_km_per_s": 2.1, "median_lifetime_ps": 6.2, "percent_of_heat_capacity_that_carries_half_the_heat": 1.3}, "frequency_below_which_heat_is_carried_cm-1": {"50%": 45, "90%": 181}, "percent_of_heat_by_frequency_cm-1": {"0 to 50": 58, "50 to 100": 25, "100 to 150": 5, "150 to 200": 4, "200 to 250": 3, "250 to 300": 1, "over 300": 5}, "percent_of_heat_by_branch": {"1": 26, "2": 32, "3": 23, "4": 1, "5": 1, "6": 1, "7 to 45": 15}, "modes_that_carry_the_most_heat": [{"branch": 3, "at": "q = (1/7, 0, 0)", "equivalent_wavevectors": 6, "frequency_cm-1": 31, "speed_km_per_s": 3.8, "lifetime_ps": 15, "percent_of_heat": 7.0}, {"branch": 2, "at": "q = (1/7, 0, 0)", "equivalent_wavevectors": 6, "frequency_cm-1": 19, "speed_km_per_s": 2.8, "lifetime_ps": 26, "percent_of_heat": 6.8}, {"branch": 1, "at": "q = (1/7, 0, 0)", "equivalent_wavevectors": 6, "frequency_cm-1": 17, "speed_km_per_s": 2.4, "lifetime_ps": 19, "percent_of_heat": 3.7}, {"branch": 3, "at": "q = (0, 0, 1/3)", "equivalent_wavevectors": 2, "frequency_cm-1": 33, "speed_km_per_s": 3.6, "lifetime_ps": 15, "percent_of_heat": 2.5}, {"branch": 3, "at": "q = (0, 1/7, 1/3)", "equivalent_wavevectors": 6, "frequency_cm-1": 45, "speed_km_per_s": 3.4, "lifetime_ps": 6.8, "percent_of_heat": 2.3}, {"branch": 2, "at": "q = (1/7, 0, 1/3)", "equivalent_wavevectors": 6, "frequency_cm-1": 21, "speed_km_per_s": 2.2, "lifetime_ps": 15, "percent_of_heat": 2.2}, {"branch": 1, "at": "q = (1/7, 0, 1/3)", "equivalent_wavevectors": 6, "frequency_cm-1": 20, "speed_km_per_s": 2.1, "lifetime_ps": 15, "percent_of_heat": 2.1}, {"branch": 3, "at": "q = (1/7, 0, 1/3)", "equivalent_wavevectors": 6, "frequency_cm-1": 49, "speed_km_per_s": 3.5, "lifetime_ps": 5.4, "percent_of_heat": 2.0}], "heat_capacity_weighted_anharmonic_linewidth_percent_of_frequency": 3.7, "cubic_forces_at_classical_thermal_displacements_percent_of_harmonic": 22, "four_phonon_percent_of_heat_carrying_phonons_scattering": 10, "tunnelling_percent_of_conductivity": 13}, "ground_state": {"method": "r²SCAN", "program": "dft", "energy_above_hull_meV_per_atom": 0, "magnetic_order": "none"}, "notes_on_the_results": {"notes": ["The isotopes' scattering is by Tamura's formula, with each atom's density of modes from our own sum over 22,222 wavevectors, in place of phono3py's widths.", "The four-phonon rates are our own sum of the golden rule. Beside the quartic constants, their amplitude has the cubic ones in second order, which cancel much of the quartic term where stiff bonds swing.", "Resonances, which the three-phonon rates already count, are subtracted from the four-phonon ones, and a rate that then falls below zero is set to zero.", "The conductivity along c may not be converged, since the mesh of phonons has no more wavevectors along c than the coarser one that checks it.", "The conductivity would be 10% higher without four-phonon scattering, and 1% lower in the relaxation-time approximation.", "Our own correction for the longest sound waves, which phono3py's mesh samples poorly, gives 13% of the conductivity.", "The grains' walls are taken to scatter every phonon. The conductivity in grains includes 0.26 W/(m K) of tunnelling, which was calculated again with the walls' scattering added to the modes' widths. The values by axis within one grain include tunnelling.", "Tunnelling isn't calculated again for the mean values without four-phonon scattering and with one isotope of each element, but is held at 0.26 W/(m K).", "By the fitted force constants, the lowest optical mode at Γ is 98 cm⁻¹, moving the atoms mostly perpendicular to c, with 71% of its kinetic energy on K and 21% on O; and the lowest mode of the waves that double the cell, at q = (1/2, 0, 1/2), is 34 cm⁻¹, with 61% of its kinetic energy on Pb, 25% on O and 12% on K. Under 40 cm⁻¹ the fit can be off by tens of cm⁻¹, and can hide a weak instability. A mode can be low because its atoms are heavy, so these shares needn't show which atom is held most loosely.", "A separate calculation of its harmonic spectrum, by frozen waves, found no imaginary mode at its own wavevectors."]}, "run_times": {"this_property": ["Drawing of randomly displaced supercells: 2 s on 4 vCPUs (AMD EPYC).", "r²SCAN single point, 34 runs: from 8 s (60 atoms, 4 k-points) to 18 s (60 atoms, 6 k-points) on 4 vCPUs (AMD EPYC), summing to 7.8 min.", "r²SCAN single point, 62 runs: from 6 s (75 atoms, 6 k-points) to 22 s (60 atoms, 12 k-points) on 16 vCPUs, summing to 8.5 min.", "r²SCAN DFPT permittivity and Born charges with their ground state (15 atoms, 80 k-points, further k-points of its own for the field's response): 10 s on 16 vCPUs (AMD EPYC).", "phono3py and our own script, phonon Boltzmann transport with three-phonon scattering and randomly sampled four-phonon processes, after a fit of force constants to given forces (15 atoms, 441 three-phonon q-points): 34 min on 16 vCPUs (AMD EPYC).", "Together these used 12 vCPU-hours."]}}